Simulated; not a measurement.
{"formula": "V2OF7", "space_group": "Cm", "property": "infrared spectrum", "method": {"name": "r²SCAN+U+rVV10 (U = 1 eV on V), from the harmonic vibrations at Γ and the Born charges, with those charges from Berry phases, and with the electronic permittivity in HSE06", "program": "dft", "known_error": "In our tests of r²SCAN on 200 measured infrared and Raman lines of 41 crystals, half of the frequencies were within 1.6% and nine in ten within 7%, soft ones worst, but no intensity was compared with a measurement; none of those tests was on a magnet."}, "notes": ["In our tests HSE06's electronic permittivity was 5% below the measured one in MnO, and 7 to 25% below PBEsol+U's in four oxides.", "By symmetry, the optical modes are 16A′ + 11A″, seen in both Raman and infrared spectra.", "Only a few kinds of bond are examined in naming a mode's motion, so it may also stretch others.", "The lines are at their harmonic, transverse frequencies. Stability away from Γ wasn't calculated. Intensities are areas, averaged over directions and for a mole of the formula as it's written. A relative one has the largest as 100. Brackets give the direction of the field that is absorbed. Only the main shares of the kinetic energy are given.", "The remaining notes are on the crystal's structure and ground state.", "In our tests on five chlorides and bromides, the gap in r²SCAN with a U was up to 1.5 eV too narrow. We have tested no fluoride, whose gap may be several eV too narrow.", "r²SCAN+U+rVV10 can choose the wrong magnetic order, or give one to a crystal that really has none.", "A U can give moments to a compound with one d electron that really has none, as it does the metal SrVO₃, and VO₂, whose ions really pair."], "caution": "The crystal's structure or ground state is in some doubt; see the notes after the results.", "values": {"infrared_active_lines": 27, "strongest_line_cm-1": 767, "its_intensity_km_per_mol": 672, "total_intensity_km_per_mol": 3181, "highest_polar_longitudinal_frequency_cm-1": 1118, "lines": [{"frequency_cm-1": 44, "symmetry": "A″ (∥ b)", "relative_intensity": 0, "raman_active": true, "kinetic_energy": "F 97%"}, {"frequency_cm-1": 93, "symmetry": "A″ (∥ b)", "relative_intensity": 0, "raman_active": true, "kinetic_energy": "F 89%"}, {"frequency_cm-1": 115, "symmetry": "A″ (∥ b)", "relative_intensity": 0, "raman_active": true, "kinetic_energy": "F 60%, V 25%"}, {"frequency_cm-1": 121, "symmetry": "A″ (∥ b)", "relative_intensity": 0, "raman_active": true, "kinetic_energy": "F 75%, V 24%"}, {"frequency_cm-1": 125, "symmetry": "A′ (⊥ b)", "relative_intensity": 15, "raman_active": true, "kinetic_energy": "V 55%, F 39%"}, {"frequency_cm-1": 141, "symmetry": "A′ (⊥ b)", "relative_intensity": 40, "raman_active": true, "kinetic_energy": "F 69%, V 26%"}, {"frequency_cm-1": 147, "symmetry": "A′ (⊥ b)", "relative_intensity": 38, "raman_active": true, "kinetic_energy": "F 74%, V 25%"}, {"frequency_cm-1": 158, "symmetry": "A″ (∥ b)", "relative_intensity": 1, "raman_active": true, "kinetic_energy": "F 89%"}, {"frequency_cm-1": 165, "symmetry": "A′ (⊥ b)", "relative_intensity": 10, "raman_active": true, "kinetic_energy": "F 91%"}, {"frequency_cm-1": 186, "symmetry": "A′ (⊥ b)", "relative_intensity": 2, "raman_active": true, "kinetic_energy": "F 55%, O 32%"}, {"frequency_cm-1": 198, "symmetry": "A″ (∥ b)", "relative_intensity": 0, "raman_active": true, "kinetic_energy": "F 99%"}, {"frequency_cm-1": 211, "symmetry": "A′ (⊥ b)", "relative_intensity": 7, "raman_active": true, "kinetic_energy": "F 67%, O 22%"}, {"frequency_cm-1": 248, "symmetry": "A′ (⊥ b)", "relative_intensity": 4, "raman_active": true, "kinetic_energy": "F 63%, O 20%, V 17%"}, {"frequency_cm-1": 266, "symmetry": "A″ (∥ b)", "relative_intensity": 5, "raman_active": true, "kinetic_energy": "F 83%"}, {"frequency_cm-1": 322, "symmetry": "A′ (⊥ b)", "relative_intensity": 0, "raman_active": true, "kinetic_energy": "F 63%, V 29%"}, {"frequency_cm-1": 323, "symmetry": "A″ (∥ b)", "relative_intensity": 0, "raman_active": true, "kinetic_energy": "F 100%"}, {"frequency_cm-1": 334, "symmetry": "A″ (∥ b)", "relative_intensity": 0, "raman_active": true, "kinetic_energy": "O 51%, F 39%"}, {"frequency_cm-1": 390, "symmetry": "A′ (⊥ b)", "relative_intensity": 0, "raman_active": true, "kinetic_energy": "F 81%"}, {"frequency_cm-1": 429, "symmetry": "A′ (⊥ b)", "relative_intensity": 79, "raman_active": true, "kinetic_energy": "F 92%"}, {"frequency_cm-1": 485, "symmetry": "A′ (⊥ b)", "relative_intensity": 16, "raman_active": true, "kinetic_energy": "F 57%, V 43%"}, {"frequency_cm-1": 502, "symmetry": "A′ (⊥ b)", "relative_intensity": 13, "raman_active": true, "kinetic_energy": "F 88%"}, {"frequency_cm-1": 703, "symmetry": "A′ (⊥ b)", "relative_intensity": 10, "raman_active": true, "kinetic_energy": "F 91%"}, {"frequency_cm-1": 707, "symmetry": "A′ (⊥ b)", "relative_intensity": 1, "raman_active": true, "kinetic_energy": "F 99%"}, {"frequency_cm-1": 766, "symmetry": "A′ (⊥ b)", "relative_intensity": 41, "raman_active": true, "kinetic_energy": "F 65%, V 34%"}, {"frequency_cm-1": 767, "symmetry": "A″ (∥ b)", "relative_intensity": 100, "raman_active": true, "kinetic_energy": "F 61%, V 39%"}, {"frequency_cm-1": 794, "symmetry": "A″ (∥ b)", "relative_intensity": 49, "raman_active": true, "kinetic_energy": "F 56%, V 44%"}, {"frequency_cm-1": 1097, "symmetry": "A′ (⊥ b)", "relative_intensity": 39, "raman_active": true, "kinetic_energy": "O 74%, V 26%", "motion": "stretches V–O"}]}, "structure": {"cell": {"a": 9.655, "b": 5.97, "c": 6.713, "beta": 133.16}, "sites": [["V", "2a", 0, 0, 0], ["V", "2a", 0.0295, 0, 0.5396], ["O", "2a", 0.2203, 0, 0.8459], ["F", "2a", 0.1388, 0, 0.3848], ["F", "2a", 0.7896, 0, 0.9306], ["F", "2a", 0.8692, 0, 0.6156], ["F", "4b", 0.0725, 0.269, 0.0251], ["F", "4b", 0.4554, 0.2282, 0.4212]], "relaxed_in": "r²SCAN+U+rVV10 (U = 1 eV on V)", "starting_structure": "a calculated one from the Alexandria database"}, "ground_state": {"method": "r²SCAN+U+rVV10", "program": "dft", "energy_above_hull_meV_per_atom": 74, "magnetic_order": "ferromagnetic", "kind_of_order_is_decided_in_this_method": false}, "notes_on_the_results": {"notes": ["The Born charges, as means over directions and each element's atoms, are 3.64 for V, −0.77 for O and −0.93 for F. A line's dipole needn't follow from the mean Born charges, since their principal values run from 2.63 to 4.57 for V, from −1.46 to −0.24 for O and from −2.50 to −0.29 for F.", "The remaining notes are on the crystal's structure and ground state.", "Another structure of this formula, one from the Materials Project in space group Pc, lies 47 meV per atom below the crystal.", "The magnetic order is undecided, since the lowest states are too close to rank with confidence.", "The gap depends on the order: in r²SCAN+U+rVV10 and on the same k-points, another state, with opposed spins and no net moment, has a gap that is 0.11 eV wider."]}, "run_times": {"this_property": ["r²SCAN+U+rVV10 finite-difference Γ-point phonons with their ground state (10 atoms, 96 k-points, spin-polarised): 4.4 min on 16 vCPUs (Intel Xeon).", "r²SCAN+U+rVV10 single point with Berry-phase polarisation, 13 runs (10 atoms, 5×5×5 k-mesh, spin-polarised): 30 to 51 s each on 4 vCPUs (Intel Xeon), summing to 7.6 min.", "r²SCAN+U+rVV10 single point with Berry-phase polarisation, 24 runs (10 atoms, 5×5×5 k-mesh, spin-polarised): 9 to 21 s each on 16 vCPUs (Intel Xeon), summing to 5.7 min.", "HSE06 single point (10 atoms, 3×3×3 k-mesh, spin-polarised): 55 s on 16 vCPUs (Intel Xeon).", "HSE06 DFPT permittivity and Born charges with their ground state (10 atoms, 3×3×3 k-mesh, further k-points of its own for the field's response, spin-polarised): 3.9 min on 16 vCPUs (Intel Xeon).", "Together these used 4.5 vCPU-hours."]}}